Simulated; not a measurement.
{"fragment": "CCCCC", "formula": "C5", "face": "Ru(10-15)", "about": "Part of a survey of atoms and small clusters of C, B, Si and P, some with N or O, which a precursor or co-reactant might leave in the thermal atomic layer deposition of Ru on itself. The slab was cut from the crystal at rev-vdW-DF2's lattice (a = 2.711, c = 4.276 Å), and is 7.2 Å thick, with its lowest 50% of atoms held. It has narrow (0001) terraces, between steps of both close-packed sorts. In rev-vdW-DF2's tests of this slab with Cl, CO and an adatom, a finer k-mesh than the energies' moved an energy of adsorption by up to 0.01 eV (0.6%), a wider cell (where the site was the same) by 0.01 eV (0.6%), and more held layers by 0.13 eV (7.0%), where the percentages are of those energies' mean size.", "method": "Plane-wave PAW DFT. rev-vdW-DF2 made the structures and vibrations, from starts that learned potentials proposed, and r²SCAN+rVV10, optB88-vdW and RPBE are single points on those structures. optB88-vdW is close kin to rev-vdW-DF2, so their agreement shows little, and RPBE has no dispersion, so it binds large fragments too weakly. A star marks what is adsorbed. Each fragment is alone in its cell on a clean face, where a film that grows is crowded and rough. Energies are electronic, with no zero-point energy unless they say so. The slab is Ru80, with its lowest 40 atoms held, in a cell of 1.35 nm² by 22.5 Å, with a dipole correction. Its k-mesh is 2×2 shifted for structures and 3×3 for energies, which are extrapolated from a Gaussian smearing of 0.2 eV. Each energy had a search for lower electronic states. rev-vdW-DF2's also tested for a magnet, and the other methods have spin only where it found one. Free molecules and solids were relaxed in rev-vdW-DF2 too, in cells and meshes of their own, and each method has one cutoff for them and the slab. Atoms count as bonded within 1.22 times the sum of their covalent radii plus 0.1 Å, and hollows of different stacking aren't told apart. Wavenumbers are with the slab held still, so by the reduced mass the stretch of a bond to one of its atoms is too low, by up to about half where that atom is much the lighter.", "search": "The learned potential PET-MAD relaxed 112 starts, which were made by docking it at random sites. It then tried 96 changes to the lowest. Another learned potential relaxed 144 more starts. DFT relaxed 6 of the proposed structures. Its state came from none of those searches' starts, but from a second search or a saddle's descent.", "known_errors": ["Against 9 binding energies of H, O and small molecules on Ru, Rh and Ir, derived from measurements, the mean absolute error was 0.33 eV (29% of the mean size) in rev-vdW-DF2, 0.49 (43%) in r²SCAN+rVV10, 0.33 (29%) in optB88-vdW and 0.29 (25%) in RPBE. In rev-vdW-DF2, all of them were too strong. RPBE's error is mostly that of NH₃ and two alkanes, which it binds too weakly or not at all. In rev-vdW-DF2, 7 differences between them of over 0.2 eV (0.61 on average) were 25% off, and 100% had the right sign. So rev-vdW-DF2 missed our pass mark (0.2 eV and 25%, with differences under 50% off and 85% right in sign). Trends between faces are barely tested. No measured case had a halogen, a precursor or a large ligand, or was on Mo or a compound.", "No measured case had B, Si, P, a bare cluster or a C–C scission, and the error in an energy of formation grows with each atom.", "A random 75 early fragments were searched again, about three times as hard and from another seed. In rev-vdW-DF2 that found a state over 0.1 eV lower (3% of a mean formation energy) in 6 of them, by at most 0.8 eV. The larger ones among them had had about 50 to 65 starts on PET-MAD, where later ones have 112."], "first_starts_that_became_something_else_on_PET-MAD": {"ring-C5*": 2, "CCCC* + C*": 1}, "formation_energy_eV": {"reaction": "5 CH4(g) → CCCCC* + 10 H2(g)", "rev-vdW-DF2": 6.62, "r²SCAN+rVV10": 7.29, "optB88-vdW": 6.93, "RPBE": 8.42, "range": "1.80 eV, 25% of their mean size (0.67 eV without RPBE)", "signs": "agree"}, "formation_energy_per_atom_eV": {"rev-vdW-DF2": 1.32, "r²SCAN+rVV10": 1.46, "optB88-vdW": 1.39, "RPBE": 1.68}, "in_rev-vdW-DF2": {"bonded": "C to 4 Ru; C to 2 Ru (×2); C to 3 Ru (×2)", "bonds_to_the_slab_Å": {"C1–Ru(s)": [2.18, 2.2, 2.24, 2.26], "C2–Ru(s)": [2.09, 2.15], "C3–Ru(s)": [2.15, 2.4, 2.46], "C4–Ru(s)": [2.1, 2.11], "C5–Ru(s)": [2.04, 2.06, 2.13]}, "own_bonds_Å": {"C1–C2": 1.4, "C2–C3": 1.46, "C3–C4": 1.5, "C4–C5": 1.46}, "bader_charge_e": -1.71, "bader_charges_e": {"C1": -0.45, "C2": -0.32, "C3": -0.19, "C4": -0.27, "C5": -0.48}, "work_function_eV": {"clean": 4.87, "with_it": 5.0}, "d_band_centre_of_the_bonded_atoms_when_clean_eV": -1.46, "largest_move_of_a_slab_atom_Å": 0.14, "wavenumbers_cm-1": "205 294 364 391 402 415 481 507 514 534 573 772 936 1064 1277", "poses_and_their_eV_above_it_on_the_structures_mesh": [["C to 4 Ru; C to 2 Ru (×2); C to 3 Ru (×2)", 0.0], ["C to 3 Ru (×2); C to 1 Ru; C to 2 Ru; C to 4 Ru", 0.18], ["C to 4 Ru (×2); C to 2 Ru (×2); C to 3 Ru", 0.19], ["C to 3 Ru (×5)", 0.3], ["C to 3 Ru (×2); C to 2 Ru (×2); C to 4 Ru", 0.35], ["C to 3 Ru (×2); C to 2 Ru (×2); C to 1 Ru", 0.49]], "structure_Å": "C1 0.00 0.00 0.23; C2 -0.31 1.32 0.60; C3 -1.22 2.45 0.44; C4 -0.70 3.85 0.51; C5 -1.47 4.99 0.06; Ru(s) -0.44 -1.50 -1.41; Ru(s) -0.70 1.16 -1.51; Ru(s) 1.78 -1.22 -0.09; Ru(s) 1.64 1.48 -0.16; Ru(s) -0.99 3.83 -1.58; Ru(s) -3.07 2.26 -0.63; Ru(s) 1.28 4.13 -0.15; Ru(s) -1.26 6.54 -1.39; Ru(s) -3.39 4.96 -0.63"}, "run_times": ["a search for a fragment's poses with the learned potential PET-MAD (85 atoms): 752 s on 16 vCPUs (Intel Xeon).", "relaxations with a learned potential, and not DFT (85 atoms): 18 s on one shared H100.", "rev-vdW-DF2 relaxation of a slab, 7 runs (80 to 85 atoms): 45 to 226 s each on 16 vCPUs (AMD EPYC, Intel Xeon).", "rev-vdW-DF2 single point on a slab, with a search for lower electronic states, 3 runs (80 to 85 atoms): 29 to 422 s each on 16 vCPUs (AMD EPYC).", "r²SCAN+rVV10 single point on a slab, with a search for lower electronic states, 2 runs (80 to 85 atoms): 156 to 243 s each on 16 vCPUs (AMD EPYC).", "optB88-vdW single point on a slab, with a search for lower electronic states, 2 runs (80 to 85 atoms): 54 to 70 s each on 16 vCPUs (AMD EPYC).", "RPBE single point on a slab, with a search for lower electronic states, 2 runs (80 to 85 atoms): 37 to 60 s each on 16 vCPUs (AMD EPYC).", "rev-vdW-DF2 force constants of an adsorbate by finite differences in the DFT code (85 atoms): 634 s on 16 vCPUs (AMD EPYC)."]}